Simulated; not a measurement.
{"material": "amorphous SiO₂/largely crystalline HfO₂ with an oxide layer of 75% Pm and 25% Ce", "family": "dipole layers between amorphous silica and largely crystalline hafnia", "design": {"dopant": "Ce", "codopant": "Pm", "share": 75}, "added_cations_1e14_per_cm2": {"Ce": 1.81, "Pm": 5.44}, "method": "Learned potentials made this structure. NEP89 quenched the two films, and PET-MAD relaxed them, and then, with every mass set to 25 u, melted the middle of the stack at 5000 K, held it at 3200 K for 4.5 ps, cooled it to 1400 K in 9 ps and then to 100 K, and relaxed it. r²SCAN in our DFT code at 500 eV (PAW, Γ point, dipole correction) then relaxed it for up to 12 steps, towards 0.12 eV/Å. Atoms tagged 0 stayed where the potentials put them, and those tagged 2 moved as one body. The undoped stacks' and crystalline oxides' values were calculated beforehand in our DFT code, with the same PAW files. A threshold shift is the vacuum step of a blank, which is the same stack with a layer of HfO₂, less this stack's. The learned potential is poor for open 4f shells, so it melted La in place of Pm, and only the DFT relaxation tells the two apart. There Pm is trivalent, with its 4f electrons held in the core, so their levels are left out of the gap.", "check_against_measurements": "This method missed its check: for six elements, differences between mean shifts were 0.32 V off, where 0.25 was allowed and predicting no change gives 0.44. That supports a large change's direction, and not its size. The other quantities are unchecked. No measured shift was compared for Ce. No measured shift was compared for Pm.", "limits": "There is no silicon channel, gate metal or fixed charge, and the layer was put at the interface by hand. The potentials have no explicit long-range electrostatics. PET-MAD's energies favour large dipoles more than r²SCAN's do, so it probably exaggerates differences between layers. The slab's free faces can set its gap. The melt's height is fixed by an assumed volume for each oxide, which the added thickness mostly repeats.", "note": "This is one small glass. Its step scatters from glass to glass by 0.6 to 1.2 V, depending on the layer, so only the mean of many is a prediction. A state's shares are as our DFT code divides it among the atoms, and another division would give other shares.", "caution": "Some of these results are doubtful; see the notes after them.", "zero_of_the_shifts": "The blank only adds HfO₂ to HfO₂, which should shift nothing, yet its vacuum step lies 0.26 ± 0.05 V from that of the stack with no layer, for an unknown cause. So the zero of these shifts is unsure by about that much, and those from the blank were mostly more negative than the measured ones.", "threshold_shift_of_all_cells_V": {"mean": -0.546, "standard_error": 0.064, "cells": 127, "mean_from_the_stack_with_no_layer": -0.279}, "left_out_of_the_mean_because": "the gap was under 0.2 eV", "r2SCAN": {"vacuum_step_hafnia_less_silica_eV": -2.309, "slab_gap_eV": 0.065, "highest_filled_state_shares": {"O": 0.96, "Si": 0.04, "Hf": 0.0, "Pm": 0.0, "Ce": 0.0}, "lowest_empty_state_shares": {"O": 0.05, "Si": 0.0, "Hf": 0.0, "Pm": 0.0, "Ce": 0.95}, "threshold_shift_V": 0.892, "largest_force_left_eV_per_angstrom": 0.097, "dopants": {"Ce": {"effective_coordination_number": 5.51, "oxygen_bond_angstrom": 2.294, "share_of_its_oxygens_on_Si": 0.27, "share_of_its_oxygens_on_Hf": 0.64}, "Pm": {"effective_coordination_number": 5.32, "oxygen_bond_angstrom": 2.37, "share_of_its_oxygens_on_Si": 0.41, "share_of_its_oxygens_on_Hf": 0.45}}, "Si_O_Si_bridges": 44, "oxygens_on_one_Si": 9, "O_O_bonds": 0}, "structure_from_the_learned_potentials": {"cell_angstrom": [10.5, 10.5, 30.0], "elements": "O O O O O O Si O O O O O Si Si O O Si O O Si O O Si Si O O O Si O Si Si O O O O O Si O O O Si O O Si Si Si O Si Si Si Si Si O O Si Si O O O O O Si O O Si O O O O O O O Hf O Hf Hf O Hf Hf Hf O Hf O O O O O O O Hf Hf O Hf Hf O O O O Hf O O O Hf O O O O Hf O O O O O Hf O O O Hf Hf Hf O Hf O O O Hf Hf O O O O O O O O O O Hf Hf O O O Hf O O O O O Pm Pm O Pm Pm O O Pm O O Ce O Ce O O Pm O", "tags": "110111010000111101000011111101010110011010100010111110011111100110000001211121212222122121212111212211212112111221112111122221221122122221211122111111111111111111111", "positions_angstrom": [[7.002, 4.353, 10.809], [1.246, 1.167, 13.875], [5.738, 10.232, 6.547], [3.953, 1.884, 13.659], [5.045, 6.555, 14.367], [5.026, 2.639, 9.719], [6.43, 6.566, 7.776], [1.326, 5.717, 11.656], [1.25, 0.537, 7.66], [0.655, 1.933, 5.54], [3.642, 8.702, 6.986], [6.142, 5.999, 9.297], [5.292, 2.893, 13.367], [5.46, 7.217, 10.285], [10.055, 1.382, 9.358], [8.15, 8.785, 13.606], [0.728, 7.141, 8.177], [2.338, 1.902, 9.643], [9.621, 7.134, 5.63], [8.644, 1.46, 8.515], [10.139, 5.967, 7.934], [3.02, 0.403, 5.867], [5.367, 5.801, 12.998], [7.904, 10.366, 13.16], [4.765, 9.381, 12.887], [6.95, 10.41, 11.86], [10.269, 7.619, 12.408], [1.389, 4.979, 13.129], [0.461, 9.756, 5.435], [5.419, 9.948, 11.527], [0.999, 1.764, 8.697], [4.704, 6.577, 11.688], [2.16, 6.698, 7.524], [0.624, 7.295, 9.828], [6.173, 2.375, 12.096], [4.944, 6.432, 7.061], [1.363, 0.512, 6.044], [7.632, 2.237, 9.573], [0.122, 9.355, 14.251], [7.773, 0.113, 8.289], [3.925, 1.404, 9.677], [8.379, 9.39, 6.118], [7.029, 5.633, 12.998], [7.14, 9.61, 7.175], [4.124, 10.233, 6.925], [3.674, 7.267, 7.696], [2.107, 3.53, 12.871], [10.28, 2.947, 6.525], [0.032, 6.571, 11.164], [9.61, 8.077, 13.841], [0.439, 10.49, 13.019], [6.463, 2.872, 10.522], [10.453, 4.652, 13.73], [0.056, 8.493, 7.581], [9.87, 8.713, 6.128], [2.384, 2.366, 13.922], [9.394, 0.467, 12.742], [1.402, 9.875, 11.95], [2.203, 6.044, 14.06], [9.205, 5.666, 11.078], [7.216, 0.545, 14.464], [9.252, 5.818, 6.578], [8.962, 2.128, 7.063], [5.468, 8.866, 10.362], [7.615, 5.719, 11.418], [9.746, 4.379, 5.934], [3.961, 7.389, 9.291], [6.796, 8.162, 7.839], [7.65, 5.815, 6.983], [4.055, 0.388, 8.418], [0.745, 3.134, 7.84], [4.338, 0.565, 10.998], [5.198, 6.658, 23.035], [3.401, 1.942, 18.842], [5.227, 0.722, 18.939], [8.703, 5.57, 19.017], [5.197, 2.774, 24.508], [7.09, 8.186, 20.426], [3.447, 4.07, 24.138], [1.751, 0.371, 19.215], [1.698, 2.775, 24.511], [6.949, 9.321, 24.136], [10.448, 0.291, 22.75], [6.948, 2.82, 22.554], [3.354, 7.009, 18.798], [5.2, 8.026, 24.506], [5.197, 10.466, 24.56], [3.809, 9.856, 19.416], [3.446, 2.819, 22.554], [1.627, 5.585, 19.068], [3.448, 9.321, 24.136], [6.656, 9.845, 19.379], [6.945, 4.07, 24.138], [10.448, 3.027, 20.382], [8.444, 5.43, 17.013], [8.692, 6.871, 20.826], [3.448, 0.292, 22.746], [8.468, 0.279, 17.183], [8.696, 6.656, 23.036], [10.451, 8.071, 22.55], [1.751, 1.675, 20.902], [8.699, 1.656, 20.891], [10.448, 9.318, 24.137], [1.662, 4.188, 20.594], [3.449, 5.543, 22.749], [2.061, 0.178, 17.268], [7.099, 1.849, 18.839], [1.697, 6.656, 23.034], [5.399, 8.397, 16.337], [10.452, 9.678, 18.803], [8.738, 4.178, 20.598], [8.698, 8.025, 24.507], [8.697, 10.467, 24.565], [6.974, 3.122, 20.45], [1.697, 6.871, 20.854], [3.523, 4.469, 18.945], [10.449, 2.818, 22.556], [8.697, 0.365, 19.225], [10.452, 8.258, 20.345], [3.445, 3.122, 20.505], [8.759, 9.38, 20.647], [5.199, 1.407, 23.036], [3.449, 8.07, 22.552], [1.697, 5.216, 24.561], [5.197, 5.216, 24.563], [5.26, 5.685, 19.126], [1.698, 1.406, 23.038], [8.699, 2.776, 24.511], [10.488, 1.624, 18.918], [5.202, 4.294, 20.734], [8.694, 5.216, 24.564], [6.946, 5.542, 22.748], [1.983, 5.258, 17.058], [6.951, 8.071, 22.551], [1.697, 8.025, 24.505], [6.95, 0.294, 22.748], [1.699, 10.466, 24.564], [3.314, 8.184, 20.426], [10.447, 4.07, 24.14], [5.212, 1.361, 16.99], [5.199, 7.189, 20.791], [6.977, 7.0, 18.804], [8.7, 1.408, 23.039], [10.445, 5.543, 22.75], [5.976, 3.042, 14.833], [10.464, 6.869, 18.863], [1.656, 9.377, 20.629], [2.916, 8.822, 14.771], [7.003, 6.849, 15.813], [0.163, 0.455, 16.28], [2.284, 2.852, 15.477], [10.383, 4.778, 15.941], [2.757, 8.09, 12.612], [9.381, 2.527, 15.927], [5.212, 1.69, 20.796], [3.366, 7.042, 16.094], [4.69, 4.334, 12.96], [10.431, 4.356, 18.725], [3.809, 3.453, 16.934], [5.034, 5.326, 17.059], [7.429, 2.006, 16.269], [7.055, 7.173, 11.042], [9.421, 7.045, 15.026], [4.721, 10.165, 15.119], [6.883, 4.475, 18.929]]}, "structure_after_r2SCAN": {"cell_angstrom": [10.5, 10.5, 30.0], "elements": "O O O O O O Si O O O O O Si Si O O Si O O Si O O Si Si O O O Si O Si Si O O O O O Si O O O Si O O Si Si Si O Si Si Si Si Si O O Si Si O O O O O Si O O Si O O O O O O O Hf O Hf Hf O Hf Hf Hf O Hf O O O O O O O Hf Hf O Hf Hf O O O O Hf O O O Hf O O O O Hf O O O O O Hf O O O Hf Hf Hf O Hf O O O Hf Hf O O O O O O O O O O Hf Hf O O O Hf O O O O O Pm Pm O Pm Pm O O Pm O O Ce O Ce O O Pm O", "tags": "110111010000111101000011111101010110011010100010111110011111100110000001211121212222122121212111212211212112111221112111122221221122122221211122111111111111111111111", "positions_angstrom": [[7.06, 4.372, 10.75], [1.342, 1.139, 13.651], [5.738, 10.232, 6.547], [4.059, 1.87, 13.623], [5.272, 6.53, 14.303], [5.024, 2.682, 9.688], [6.43, 6.566, 7.776], [1.475, 5.73, 11.479], [1.25, 0.537, 7.66], [0.655, 1.933, 5.54], [3.642, 8.702, 6.986], [6.142, 5.999, 9.297], [5.381, 2.881, 13.272], [5.489, 7.236, 10.248], [10.055, 1.378, 9.359], [8.262, 8.756, 13.476], [0.728, 7.141, 8.177], [2.344, 1.91, 9.639], [9.621, 7.134, 5.63], [8.644, 1.46, 8.515], [10.139, 5.967, 7.934], [3.02, 0.403, 5.867], [5.503, 5.788, 12.917], [8.001, 10.318, 12.97], [4.829, 9.374, 12.801], [7.018, 10.383, 11.702], [10.444, 7.573, 12.413], [1.605, 4.963, 12.922], [0.461, 9.756, 5.435], [5.462, 9.963, 11.44], [0.999, 1.764, 8.697], [4.77, 6.6, 11.67], [2.16, 6.698, 7.524], [0.645, 7.365, 9.801], [6.255, 2.361, 12.02], [4.944, 6.432, 7.061], [1.363, 0.512, 6.044], [7.633, 2.262, 9.522], [0.197, 9.413, 14.167], [7.773, 0.113, 8.289], [3.933, 1.432, 9.648], [8.379, 9.39, 6.118], [7.16, 5.619, 12.917], [7.14, 9.61, 7.175], [4.124, 10.233, 6.925], [3.674, 7.267, 7.696], [2.268, 3.482, 12.649], [10.28, 2.947, 6.525], [0.131, 6.577, 11.114], [9.73, 8.093, 13.791], [0.529, 10.431, 12.836], [6.482, 2.907, 10.45], [10.667, 4.671, 13.53], [0.056, 8.493, 7.581], [9.87, 8.713, 6.128], [2.466, 2.331, 13.727], [9.488, 0.405, 12.53], [1.513, 9.765, 11.824], [2.488, 5.989, 13.828], [9.294, 5.694, 11.016], [7.299, 0.547, 14.243], [9.252, 5.818, 6.578], [8.962, 2.128, 7.063], [5.478, 8.877, 10.286], [7.705, 5.74, 11.326], [9.746, 4.379, 5.934], [3.961, 7.389, 9.291], [6.796, 8.162, 7.839], [7.65, 5.815, 6.983], [4.055, 0.388, 8.418], [0.745, 3.134, 7.84], [4.388, 0.605, 10.968], [5.496, 6.479, 22.614], [3.725, 1.812, 18.44], [5.522, 0.555, 18.543], [8.964, 5.392, 18.628], [5.495, 2.595, 24.087], [7.383, 8.024, 19.999], [3.746, 3.891, 23.717], [2.071, 0.202, 18.788], [1.996, 2.595, 24.089], [7.247, 9.142, 23.715], [10.746, 0.112, 22.329], [7.246, 2.641, 22.133], [3.624, 6.865, 18.393], [5.498, 7.847, 24.085], [5.496, 10.287, 24.139], [4.107, 9.713, 19.055], [3.744, 2.64, 22.132], [1.896, 5.433, 18.678], [3.746, 9.141, 23.715], [6.976, 9.693, 18.965], [7.244, 3.891, 23.717], [10.738, 2.852, 19.952], [8.619, 5.219, 16.668], [8.961, 6.701, 20.409], [3.746, 0.113, 22.325], [8.811, 0.199, 16.769], [8.994, 6.477, 22.615], [10.749, 7.891, 22.128], [2.041, 1.502, 20.475], [9.014, 1.474, 20.464], [10.746, 9.139, 23.716], [1.936, 4.019, 20.19], [3.747, 5.364, 22.328], [2.424, 0.118, 16.858], [7.388, 1.703, 18.431], [1.996, 6.477, 22.613], [5.556, 8.372, 16.173], [10.767, 9.539, 18.405], [9.024, 3.99, 20.191], [8.996, 7.846, 24.086], [8.996, 10.288, 24.144], [7.251, 2.952, 20.052], [1.989, 6.702, 20.442], [3.791, 4.319, 18.546], [10.747, 2.639, 22.135], [8.999, 0.191, 18.804], [10.748, 8.098, 19.92], [3.72, 2.961, 20.099], [9.057, 9.2, 20.221], [5.497, 1.228, 22.614], [3.747, 7.89, 22.13], [1.996, 5.037, 24.14], [5.496, 5.037, 24.142], [5.514, 5.527, 18.765], [1.996, 1.227, 22.616], [8.997, 2.596, 24.09], [10.808, 1.483, 18.447], [5.458, 4.132, 20.359], [8.992, 5.037, 24.143], [7.244, 5.363, 22.327], [2.238, 5.156, 16.68], [7.25, 7.892, 22.129], [1.996, 7.845, 24.084], [7.248, 0.115, 22.327], [1.997, 10.286, 24.142], [3.603, 8.027, 20.019], [10.745, 3.891, 23.719], [5.471, 1.237, 16.627], [5.494, 7.021, 20.379], [7.249, 6.859, 18.356], [8.998, 1.228, 22.618], [10.744, 5.363, 22.329], [6.044, 3.068, 14.742], [10.732, 6.714, 18.441], [1.951, 9.2, 20.21], [2.999, 8.691, 14.629], [7.181, 6.81, 15.672], [0.454, 0.584, 15.979], [2.289, 2.801, 15.286], [10.588, 4.748, 15.69], [2.869, 8.043, 12.498], [9.65, 2.534, 15.629], [5.518, 1.515, 20.396], [3.609, 6.934, 15.834], [4.795, 4.33, 12.874], [10.705, 4.203, 18.318], [4.069, 3.338, 16.522], [5.291, 5.176, 16.711], [7.692, 1.952, 15.956], [7.112, 7.193, 10.986], [9.536, 7.066, 14.982], [4.742, 10.052, 14.99], [7.132, 4.328, 18.581]]}, "notes_on_the_results": {"known_limit": "Where our DFT code holds a lanthanide's 4f shell in the core, it uses pslibrary's PAW files with an added f projector. That projector was set by agreement with VASP, so a repeat in VASP isn't wholly independent. "}, "run_times": ["melt and quench of 2 cells with the learned potential PET-MAD, 64 runs (165 atoms): 2,588 to 6,067 s each on 4 vCPUs (AMD EPYC, Intel Xeon).", "r²SCAN relaxation in our DFT code, 128 runs (165 atoms): 529 to 2,604 s each on 16 vCPUs (AMD EPYC, Intel Xeon).", "HSE06 single point in our DFT code, 4 runs (165 atoms): 817 to 1,322 s each on 16 vCPUs (AMD EPYC, Intel Xeon)."]}